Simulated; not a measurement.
{"series": "Responses to fields and strains: HfO2 with n Ce on cation sites, in a cell of 32 formula units, as a (111) film at 0% strain", "what_changes": "the number n", "about": "These values are gathered from the members' own records, and the series may have further members that aren't given here. A pair of members is compared in the methods that have both. The methods disagree on it if two put it in opposite orders, each by more than any stated margin, and it's otherwise too close to tell if one is within that margin. Signs are counted likewise. A percentage is null where the mean size is within the margin. Agreement between methods doesn't show that they're right.", "quantities": [{"quantity": "the polar phase's static permittivity normal to the film", "methods_and_checks": ["DFT, for one domain at 0 K, from structures that the learned potential PET-MAD proposed. Each functional has its own relaxations. Against measurements, the static permittivity of stress-free cells in r²SCAN+rVV10 had errors of −31 to +145% (8 values) in HfO2 and its alloys and −11 to +27% (6 values) in ZrO2 and its alloys."], "members": [{"member": "n = 0 (Hf32O64)", "r²SCAN+rVV10": 21.0, "r²SCAN": 21.7, "PBEsol": 22.3, "LDA": 21.2}, {"member": "n = 2 (Hf30Ce2O64)", "r²SCAN+rVV10": 22.3, "r²SCAN": 23.1, "PBEsol": 23.7, "LDA": 22.4}, {"member": "n = 4 (Hf28Ce4O64)", "r²SCAN+rVV10": 23.5, "r²SCAN": 24.4, "PBEsol": 25.1, "LDA": 23.7}], "agreement": {"margin": 0.2, "all methods": {"on_each_member's_sign": {"agree": 3, "disagree": 0}, "on_each_pair's_order": {"agree": 3, "disagree": 0}}, "r²SCAN against r²SCAN+rVV10": {"on_each_member's_sign": {"agree": 3, "disagree": 0}, "on_each_pair's_order": {"agree": 3, "disagree": 0}, "mean_difference": 0.8, "mean_absolute_difference_as_percent_of_the_mean_size": 3.6, "mean_absolute_difference_in_changes_between_members_as_percent_of_their_mean_size": 8.0}, "PBEsol against r²SCAN+rVV10": {"on_each_member's_sign": {"agree": 3, "disagree": 0}, "on_each_pair's_order": {"agree": 3, "disagree": 0}, "mean_difference": 1.43, "mean_absolute_difference_as_percent_of_the_mean_size": 6.4, "mean_absolute_difference_in_changes_between_members_as_percent_of_their_mean_size": 12.0}, "LDA against r²SCAN+rVV10": {"on_each_member's_sign": {"agree": 3, "disagree": 0}, "on_each_pair's_order": {"agree": 3, "disagree": 0}, "mean_difference": 0.167, "mean_absolute_difference_as_percent_of_the_mean_size": 0.7, "mean_absolute_difference_in_changes_between_members_as_percent_of_their_mean_size": 4.0}}}, {"quantity": "the polar phase's e33, in C/m²", "methods_and_checks": ["DFT, for one domain at 0 K, from structures that the learned potential PET-MAD proposed. Each functional has its own relaxations. Signs are for an axis along the polarisation, as counted from the fluorite structure. This quantity wasn't checked against measurements in HfO2 or ZrO2."], "members": [{"member": "n = 0 (Hf32O64)", "r²SCAN+rVV10": -1.4, "r²SCAN": -1.28, "PBEsol": -1.34, "LDA": -1.47}, {"member": "n = 2 (Hf30Ce2O64)", "r²SCAN+rVV10": -1.45, "r²SCAN": -1.31, "PBEsol": -1.37, "LDA": -1.51}, {"member": "n = 4 (Hf28Ce4O64)", "r²SCAN+rVV10": -1.51, "r²SCAN": -1.36, "PBEsol": -1.4, "LDA": -1.52}], "agreement": {"margin": 0.015, "all methods": {"on_each_member's_sign": {"agree": 3, "disagree": 0}, "on_each_pair's_order": {"agree": 2, "disagree": 0, "too_close_to_tell": 1}}, "r²SCAN against r²SCAN+rVV10": {"on_each_member's_sign": {"agree": 3, "disagree": 0}, "on_each_pair's_order": {"agree": 3, "disagree": 0}, "mean_difference": 0.137, "mean_absolute_difference_as_percent_of_the_mean_size": 9.4, "mean_absolute_difference_in_changes_between_members_as_percent_of_their_mean_size": 27.3}, "PBEsol against r²SCAN+rVV10": {"on_each_member's_sign": {"agree": 3, "disagree": 0}, "on_each_pair's_order": {"agree": 3, "disagree": 0}, "mean_difference": 0.0833, "mean_absolute_difference_as_percent_of_the_mean_size": 5.7, "mean_absolute_difference_in_changes_between_members_as_percent_of_their_mean_size": 45.5}, "LDA against r²SCAN+rVV10": {"on_each_member's_sign": {"agree": 3, "disagree": 0}, "on_each_pair's_order": {"agree": 2, "disagree": 0, "too_close_to_tell": 1}, "mean_difference": -0.0467, "mean_absolute_difference_as_percent_of_the_mean_size": 3.2, "mean_absolute_difference_in_changes_between_members_as_percent_of_their_mean_size": 54.5}}}, {"quantity": "the polar phase's d33 with its plane clamped, in pm/V", "methods_and_checks": ["DFT, for one domain at 0 K, from structures that the learned potential PET-MAD proposed. Each functional has its own relaxations. Signs are for an axis along the polarisation, as counted from the fluorite structure. This quantity wasn't checked against measurements in HfO2 or ZrO2."], "members": [{"member": "n = 0 (Hf32O64)", "r²SCAN+rVV10": -1.78, "r²SCAN": -1.98, "PBEsol": -1.74, "LDA": -1.45}, {"member": "n = 2 (Hf30Ce2O64)", "r²SCAN+rVV10": -2.26, "r²SCAN": -2.54, "PBEsol": -2.19, "LDA": -1.82}, {"member": "n = 4 (Hf28Ce4O64)", "r²SCAN+rVV10": -2.17, "r²SCAN": -2.55, "PBEsol": -2.03, "LDA": -1.57}], "agreement": {"margin": 0.05, "all methods": {"on_each_member's_sign": {"agree": 3, "disagree": 0}, "on_each_pair's_order": {"agree": 2, "disagree": 0, "too_close_to_tell": 1}}, "r²SCAN against r²SCAN+rVV10": {"on_each_member's_sign": {"agree": 3, "disagree": 0}, "on_each_pair's_order": {"agree": 2, "disagree": 0, "too_close_to_tell": 1}, "mean_difference": -0.287, "mean_absolute_difference_as_percent_of_the_mean_size": 13.8, "mean_absolute_difference_in_changes_between_members_as_percent_of_their_mean_size": 37.5}, "PBEsol against r²SCAN+rVV10": {"on_each_member's_sign": {"agree": 3, "disagree": 0}, "on_each_pair's_order": {"agree": 3, "disagree": 0}, "mean_difference": 0.0833, "mean_absolute_difference_as_percent_of_the_mean_size": 4.0, "mean_absolute_difference_in_changes_between_members_as_percent_of_their_mean_size": 20.8}, "LDA against r²SCAN+rVV10": {"on_each_member's_sign": {"agree": 3, "disagree": 0}, "on_each_pair's_order": {"agree": 3, "disagree": 0}, "mean_difference": 0.457, "mean_absolute_difference_as_percent_of_the_mean_size": 22.1, "mean_absolute_difference_in_changes_between_members_as_percent_of_their_mean_size": 56.2}}}, {"quantity": "the tetragonal phase's static permittivity normal to the film, with its fourfold axis at about 55° to the film's normal", "methods_and_checks": ["DFT, for one domain at 0 K, from structures that the learned potential PET-MAD proposed. Each functional has its own relaxations. Against measurements, the static permittivity of stress-free cells in r²SCAN+rVV10 had errors of −31 to +145% (8 values) in HfO2 and its alloys and −11 to +27% (6 values) in ZrO2 and its alloys."], "members": [{"member": "n = 0 (Hf32O64)", "r²SCAN+rVV10": 99.1, "r²SCAN": 168.5, "PBEsol": 103.1, "LDA": 62.5}, {"member": "n = 2 (Hf30Ce2O64)", "r²SCAN+rVV10": 88.4, "r²SCAN": 140.2, "PBEsol": 85.9, "LDA": 55.2}, {"member": "n = 4 (Hf28Ce4O64)", "note": "In every method the tetragonal cell has distorted with the cell's own period, and only 21% of the Hf and Zr that could have eight bonds keep them. That can halve its permittivity.", "r²SCAN+rVV10": 26.3, "r²SCAN": 27.6, "PBEsol": 28.5, "LDA": 26.5}], "agreement": {"margin": 0.6, "all methods": {"on_each_member's_sign": {"agree": 3, "disagree": 0}, "on_each_pair's_order": {"agree": 3, "disagree": 0}}, "r²SCAN against r²SCAN+rVV10": {"on_each_member's_sign": {"agree": 3, "disagree": 0}, "on_each_pair's_order": {"agree": 3, "disagree": 0}, "mean_difference": 40.8, "mean_absolute_difference_as_percent_of_the_mean_size": 57.3, "mean_absolute_difference_in_changes_between_members_as_percent_of_their_mean_size": 93.5}, "PBEsol against r²SCAN+rVV10": {"on_each_member's_sign": {"agree": 3, "disagree": 0}, "on_each_pair's_order": {"agree": 3, "disagree": 0}, "mean_difference": 1.23, "mean_absolute_difference_as_percent_of_the_mean_size": 4.1, "mean_absolute_difference_in_changes_between_members_as_percent_of_their_mean_size": 8.9}, "LDA against r²SCAN+rVV10": {"on_each_member's_sign": {"agree": 3, "disagree": 0}, "on_each_pair's_order": {"agree": 3, "disagree": 0}, "mean_difference": -23.2, "mean_absolute_difference_as_percent_of_the_mean_size": 32.7, "mean_absolute_difference_in_changes_between_members_as_percent_of_their_mean_size": 50.5}}}, {"quantity": "the monoclinic phase's static permittivity normal to the film, with its long axis (when stress-free) at about 55° to the film's normal, its twofold axis at about 55° to the film's normal and the normal within its acute angle", "methods_and_checks": ["DFT, for one domain at 0 K, from structures that the learned potential PET-MAD proposed. Each functional has its own relaxations. Against measurements, the static permittivity of stress-free cells in r²SCAN+rVV10 had errors of −31 to +145% (8 values) in HfO2 and its alloys and −11 to +27% (6 values) in ZrO2 and its alloys."], "members": [{"member": "n = 0 (Hf32O64)", "note": "In r²SCAN+rVV10, r²SCAN and LDA the monoclinic cell lies 25 to 27% of the way from the pure phase to the tetragonal phase, so its permittivity can be far from an undistorted one's.", "r²SCAN+rVV10": 20.1, "r²SCAN": 20.7, "PBEsol": 20.8, "LDA": 19.6}, {"member": "n = 2 (Hf30Ce2O64)", "note": "In every method the monoclinic cell lies 31 to 34% of the way from the pure phase to the tetragonal phase, so its permittivity can be far from an undistorted one's.", "r²SCAN+rVV10": 25.1, "r²SCAN": 23.3, "PBEsol": 25.0}, {"member": "n = 4 (Hf28Ce4O64)", "note": "In every method the monoclinic cell lies 36 to 41% of the way from the pure phase to the tetragonal phase, so its permittivity can be far from an undistorted one's.", "r²SCAN+rVV10": 32.5, "r²SCAN": 26.6, "PBEsol": 28.5}], "agreement": {"margin": 0.3, "all methods": {"on_each_member's_sign": {"agree": 3, "disagree": 0}, "on_each_pair's_order": {"agree": 3, "disagree": 0}}, "r²SCAN against r²SCAN+rVV10": {"on_each_member's_sign": {"agree": 3, "disagree": 0}, "on_each_pair's_order": {"agree": 3, "disagree": 0}, "mean_difference": -2.37, "mean_absolute_difference_as_percent_of_the_mean_size": 10.7, "mean_absolute_difference_in_changes_between_members_as_percent_of_their_mean_size": 52.4}, "PBEsol against r²SCAN+rVV10": {"on_each_member's_sign": {"agree": 3, "disagree": 0}, "on_each_pair's_order": {"agree": 3, "disagree": 0}, "mean_difference": -1.13, "mean_absolute_difference_as_percent_of_the_mean_size": 6.2, "mean_absolute_difference_in_changes_between_members_as_percent_of_their_mean_size": 37.9}}}]}